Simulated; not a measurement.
{"formula": "NiCu3Zn4", "space_group": "P4/mmm", "property": "orbital make-up of the electronic states", "method": {"name": "r²SCAN, with Löwdin's projections of the states", "program": "our DFT code", "known_error": "In our tests on 61 crystals, our DFT code and VASP agreed within 0.05 eV on a centre and 1 point on a share nine times in ten, but another choice of orbitals often changes a share by 10 to 60% of itself, and typically moves a centre by 0.1 eV, or by 0.3 for an early metal's d and 0.7 for a metal's p."}, "notes": ["Our DFT code projects the states on free atoms' orbitals, made orthogonal by Löwdin's method, and our own script averages over energy, so counts and shares are approximate.", "A shell's centre is the mean energy of the middle 80% of its filled states, over all its element's atoms, and its marks are the means around their 10% and 90% points. Its count includes its share of the bonds, so a formally empty shell has one too.", "In our tests against measurement (in arXiv:1505.05245 and arXiv:2007.11150), r²SCAN put the d states of Zn and Cd 1.6 to 3.2 eV too high.", "Energies are from the Fermi level, and states are counted down to −12 eV, or −17 for Zn 3d. A shell may have gaps between its marks, so its centre is a mean and needn't be a level. Weight in a distant band can pull a mark far out, and the centre too.", "Densities of states are of both spins, and are converged to about 5%, except beside narrow peaks and in dips. Those at the Fermi level are averaged over about 0.1 eV, so beside a steep edge they take in its tail."], "caution": "Some of these results are doubtful; see the notes after them.", "structure": {"cell": {"a": 2.69, "c": 13.529}, "sites": [["Ni", "1a", 0, 0, 0], ["Cu", "1b", 0, 0, 0.5], ["Cu", "2g", 0, 0, 0.2456], ["Zn", "2h", 0.5, 0.5, 0.118], ["Zn", "2h", 0.5, 0.5, 0.3726]], "relaxed_in": "r²SCAN", "starting_structure": "a calculated one from the Alexandria database"}, "values": {"filled_shells": {"Ni 3d": {"electrons_per_atom": 9.0, "centre_eV": -1.89, "lower_mark_eV": -3.5, "upper_mark_eV": -1.0}, "Cu 3d": {"electrons_per_atom": 9.8, "centre_eV": -3.43, "lower_mark_eV": -4.6, "upper_mark_eV": -2.6}, "Zn 3d": {"electrons_per_atom": 10.0, "centre_eV": -7.74, "lower_mark_eV": -8.2, "upper_mark_eV": -7.1}}, "states_at_the_fermi_level_per_eV_per_atom": 0.3, "mean_states_per_eV_per_atom_in_ranges_from_the_fermi_level": {"−1.5 to 0 eV": 0.53, "−0.3 to 0 eV": 0.31, "0 to 0.3 eV": 0.31, "0 to 1.5 eV": 0.25}, "shares_at_the_fermi_level_percent": {"Ni 3d": 23, "Cu 3d": 9, "Zn 3d": 1, "the rest": 67}, "states_at_the_fermi_level_per_eV_per_atom_of_its_element": {"Ni 3d": 0.54, "Cu 3d": 0.071, "Zn 3d": 0.008}}, "ground_state": {"method": "r²SCAN", "program": "our DFT code", "energy_above_hull_meV_per_atom": 9, "magnetic_order": "ferromagnetic", "kind_of_order_is_decided_in_this_method": false}, "notes_on_the_results": {"notes": ["Within 1.5 eV of the Fermi level the density of states, per eV and atom and averaged over about 0.1 eV, is highest (1.05) at −1.35 eV. Within 1.5 eV of the Fermi level it is lowest (0.18) at the upper end of that range.", "The rest of the states lies in shells that aren't named, such as most elements' outer s, or in no orbital, as between the atoms. At the Fermi level it is so large that the named shells are a poor description. Most metals' empty p shells aren't projected on, so their neighbours' counts and shares take in part of that weight.", "The remaining notes are on the crystal's structure and ground state.", "The magnetic order is undecided, since the lowest states are too close to rank with confidence. DFT often gives a metal weak moments that the real one lacks, so this one's may not be real."]}, "run_times": {"this_property": ["Our DFT code, r²SCAN single point with density of states (8 atoms, 507 k-points, 2,880-point k-mesh for the density of states, spin-polarised): 39 s on 16 vCPUs (AMD EPYC)."]}}